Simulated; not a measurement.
{"title": "The residual resistivity of TaSi2 (C40) with vacancies on sites of Ta, 12.2 for each 100 of all its sites, which is 37% of its Ta sites", "composition, at.%": {"Ta": 24.1, "Si": 75.9}, "the perfect crystal": "TaSi2 (C40), P6_222 (180)", "series": ["The residual resistivity of TaSi2 (C40) with vacancies on sites of Ta", "The residual resistivity of TaSi2 (C40) with defects, about 12 for each 100 of all the crystal's sites", "The residual resistivity of silicides with vacancies on sites of the other element, about 12 for each 100 of all the crystal's sites"], "method": "The Kubo–Greenwood formula, summed by our own script on the levels and velocities of plane-wave PAW DFT in VASP 6.6.1, in r²SCAN, PBEsol and LDA, all on structures that PBEsol relaxed at 400 eV on 2×2×2 k-points. Each method has one self-consistent run on each cell, on 8 other inequivalent k-points, at 400 eV, with a Gaussian smearing of 0.1 eV and the PBE PAW datasets Si and Ta. The runs have no spin, and no moments were tried. A periodic cell conducts perfectly by itself, so each one's conductivity, as a mean over directions, was summed with an added scattering rate η of 0.1 to 0.5 eV (a Lorentzian's half width), and fitted to 1/(ρ + aη) + cη. The result is the cells' mean ρ, and the extrapolation is our own. The atoms are at rest, so it leaves out phonons, as well as grain boundaries, surfaces, spin–orbit coupling and localisation beyond the cell.", "structures found by": "Three supercells of different shapes each had 63 Ta and 126 Si sites. In each, 23 random Ta atoms were taken out. Each cell was shaken and relaxed on the learned potential PET-MAD, and PBEsol then relaxed its atoms and its cell. The disorder is frozen in, and wasn't annealed. We didn't calculate whether the crystal would hold so much, or would hold it in this form, so a real film may instead have other defects, clusters or a second phase.", "our tests": "We compared about 680 of our results with about 3 defects for each 100 sites, in PBEsol, with the dilute limit by another method and program, which they needn't match exactly. In hosts with ample carriers, about 530 defects with no spin gave a median of 0.99 times that limit, with four fifths between 0.78 and 1.22 times, and all between 0.3 and 2.5. Another 70 weak scatterers, whose limit is under 5 µΩ·cm, gave 0.8 to 2.3 times, and 34 that were run with spin 0.2 to 1.9. In semimetals and other hosts with few carriers, 46 gave 0.1 to 3.3 times. That leaves out the cases that we call unresolved and ten whose guests lay in another place, and no larger amount was compared. The functionals share these errors, so their spread is no bound on them.", "lab check": "This method narrowly passed its lab check on crystals. r²SCAN (or PBEsol, for three with moments) was off by a factor of 1.32 on average, where our limit for passing is 1.35, against the measured residual resistivities of 21 crystals with 2 to 26% of vacancies or solutes. It gave 0.6 to 1.3 times the measured value, but 3.5 times for one nitride whose perfect crystal is unstable. It put in the right order all ten pairs that differ only in amount, and whose measured values differ by over 20%. None had interstitials or exchanged atoms, and none was of NiAl, TiN, Ru, Mo, Rh or Ir.", "results": {"r²SCAN": {"the residual resistivity, in µΩ·cm": 187, "the same from each cell alone, µΩ·cm": [213, 165, 184], "the same from η of 0.2 to 0.6 eV, µΩ·cm": 186, "the same for the perfect crystal, which should give zero, µΩ·cm": 5.6, "states at the Fermi level, per eV and atom": 0.32, "the perfect crystal's states there": 0.34}, "PBEsol": {"the residual resistivity, in µΩ·cm": 180, "the same from each cell alone, µΩ·cm": [203, 160, 176], "the same from η of 0.2 to 0.6 eV, µΩ·cm": 179, "the same for the perfect crystal, which should give zero, µΩ·cm": 6.5, "states at the Fermi level, per eV and atom": 0.35, "the perfect crystal's states there": 0.38}, "LDA": {"the residual resistivity, in µΩ·cm": 180, "the same from each cell alone, µΩ·cm": [203, 162, 176], "the same from η of 0.2 to 0.6 eV, µΩ·cm": 179, "the same for the perfect crystal, which should give zero, µΩ·cm": 6.4, "states at the Fermi level, per eV and atom": 0.35, "the perfect crystal's states there": 0.37}}, "the methods' range, as % of their mean": 4, "the resistivity over the number of defects for each 100 of all the sites, µΩ·cm": {"r²SCAN": 15, "PBEsol": 15, "LDA": 15}, "each element's rough share of the states at the Fermi level within the atoms' spheres, in r²SCAN, %": {"Ta": 66, "Si": 34}, "the relaxed cells, in PBEsol": {"density, g/cm³": 6.91, "the perfect crystal's density, g/cm³": 9.16, "swelling over the perfect crystal with as many sites, % by volume (unsure by 0.5 points or more)": -4.4, "the largest principal strain of any cell against the perfect crystal, at equal volumes, % (unsure by up to 2 points)": 1.8, "rms move of the atoms from their sites, Å": 0.23, "shortest and typical distance from an atom of the first element to the nearest of the second, Å": {"Ta–Ta": [3.0, 3.12], "Ta–Si": [2.49, 2.57], "Si–Si": [2.35, 2.5]}}, "the first cell": {"vectors, Å": [[-11.639, 4.082, 0.039], [2.34, 3.996, -12.996], [-6.97, -12.268, -6.576]], "atoms, Å": [["Si", -9.31, -1.47, -16.27], ["Si", -12.87, -0.87, -14.0], ["Si", -12.75, -4.76, -5.44], ["Si", -11.67, -2.85, -16.41], ["Si", -8.29, -3.61, -14.14], ["Si", -12.68, -7.48, -5.34], ["Si", -6.95, -5.45, -9.79], ["Si", -10.54, -4.73, -7.64], ["Si", -8.11, -4.93, -12.0], ["Si", -9.39, -6.77, -9.9], ["Si", -5.91, -7.69, -7.77], ["Si", -7.98, -7.58, -11.65], ["Si", -4.62, -1.44, -16.27], ["Si", -8.19, -0.76, -14.1], ["Si", -8.06, -4.75, -5.44], ["Si", -7.03, -2.99, -16.25], ["Si", -3.44, -3.55, -14.12], ["Si", -8.16, -7.57, -5.43], ["Si", -9.18, -1.33, -9.75], ["Si", -12.82, -0.65, -7.54], ["Si", -10.41, -0.65, -11.87], ["Si", -11.73, -2.65, -9.81], ["Si", -8.02, -3.43, -7.62], ["Si", -10.65, -3.34, -11.84], ["Si", -9.13, -1.2, -3.25], ["Si", -10.4, 3.2, -13.92], ["Si", -10.39, -0.66, -5.4], ["Si", -11.6, -2.82, -3.25], ["Si", -5.72, 0.65, -13.93], ["Si", -10.49, -3.45, -5.42], ["Si", -13.81, -1.33, -9.73], ["Si", -5.83, -4.77, -7.64], ["Si", -3.27, -4.89, -11.95], ["Si", -4.54, -7.03, -9.78], ["Si", -12.79, -3.48, -7.71], ["Si", -15.34, -3.94, -12.08], ["Si", -13.9, -1.31, -3.22], ["Si", -3.56, -0.75, -14.07], ["Si", -3.41, -4.79, -5.43], ["Si", -2.29, -2.95, -16.29], ["Si", -10.42, 0.69, -13.96], ["Si", -15.18, -3.64, -5.42], ["Si", -4.72, -1.55, -9.64], ["Si", -7.8, -0.72, -7.79], ["Si", -5.91, -0.73, -11.73], ["Si", -6.86, -2.78, -9.73], ["Si", -3.45, -3.44, -7.62], ["Si", -5.89, -3.55, -11.92], ["Si", -4.68, -1.26, -3.29], ["Si", -5.7, 3.13, -13.77], ["Si", -5.81, -0.92, -5.85], ["Si", -6.93, -2.8, -3.26], ["Si", -1.03, 0.5, -14.09], ["Si", -5.8, -3.39, -5.5], ["Si", -7.02, 2.5, -9.46], ["Si", -10.51, 3.5, -7.6], ["Si", -7.97, 3.29, -11.93], ["Si", -9.35, 1.42, -10.02], ["Si", -5.94, 1.14, -7.2], ["Si", -8.1, 0.51, -11.9], ["Si", -7.0, 2.75, -3.08], ["Si", -10.4, 3.38, -1.1], ["Si", -8.14, 3.42, -5.63], ["Si", -9.13, 1.38, -3.14], ["Si", -5.77, 0.58, -1.15], ["Si", -8.09, 0.75, -5.77], ["Si", -11.51, 2.64, -9.85], ["Si", -3.5, -0.63, -7.74], ["Si", -1.21, -0.79, -11.8], ["Si", -2.29, -2.76, -9.75], ["Si", -10.17, 0.68, -7.54], ["Si", -12.76, 0.57, -11.86], ["Si", -11.64, 2.78, -3.2], ["Si", -3.37, -0.62, -1.17], ["Si", -1.21, -0.6, -5.31], ["Si", -2.32, -2.73, -3.23], ["Si", -7.93, 4.67, -14.03], ["Si", -12.82, 0.65, -5.37], ["Si", -2.19, 2.13, -9.73], ["Si", -5.5, 3.61, -7.93], ["Si", -3.49, 3.33, -11.77], ["Si", -4.69, 1.97, -10.01], ["Si", -1.25, 0.54, -7.74], ["Si", -3.42, 0.5, -11.74], ["Si", -9.51, -9.84, -9.98], ["Si", -12.91, -8.81, -7.59], ["Si", -10.23, -8.5, -12.07], ["Si", -4.9, 1.38, -3.37], ["Si", -1.11, 0.65, -1.11], ["Si", -3.5, 0.69, -5.33], ["Si", -12.0, -5.31, -16.5], ["Si", -14.85, -4.7, -14.52], ["Si", -12.84, -5.09, -18.84], ["Si", -6.81, 5.08, -9.62], ["Si", -10.39, -7.36, -14.27], ["Si", -5.77, 4.76, -11.94], ["Si", -11.58, -5.49, -9.93], ["Si", -14.91, -4.73, -7.9], ["Si", -13.33, -5.21, -11.64], ["Si", -14.01, -6.84, -9.88], ["Si", -10.41, -7.54, -7.67], ["Si", -12.9, -7.77, -12.05], ["Si", -9.35, 6.68, -9.61], ["Si", -0.83, 3.09, -7.83], ["Si", 1.13, 3.34, -11.75], ["Si", 0.16, 1.47, -9.63], ["Si", -8.36, 5.13, -7.47], ["Si", -10.51, 4.56, -11.85], ["Si", -16.67, -5.61, -9.3], ["Si", -8.21, -8.83, -7.62], ["Si", -5.89, -8.93, -11.5], ["Si", -0.09, 1.18, -3.23], ["Si", -15.13, -7.41, -7.59], ["Si", -10.41, 4.86, -5.56], ["Si", -13.87, -1.54, -16.26], ["Si", -5.93, -4.78, -14.09], ["Si", -5.73, -9.06, -5.5], ["Si", -4.91, -7.11, -16.18], ["Si", -12.82, -3.45, -13.55], ["Si", -15.26, -3.49, -18.73], ["Si", -7.09, -5.67, -16.18], ["Si", -10.66, -4.66, -14.53], ["Si", -8.18, -4.81, -18.43], ["Si", -9.44, -6.09, -16.13], ["Si", -6.45, -7.21, -14.28], ["Si", -1.18, 4.61, -11.85], ["Ta", -10.52, -2.11, -14.06], ["Ta", -8.14, -6.15, -7.6], ["Ta", -10.41, -6.12, -5.46], ["Ta", -5.84, -2.12, -14.08], ["Ta", -4.65, -4.29, -16.27], ["Ta", -10.43, -2.04, -7.61], ["Ta", -9.29, -4.09, -9.8], ["Ta", -12.76, -2.08, -5.44], ["Ta", -8.03, 1.96, -14.14], ["Ta", -6.91, -0.1, -16.23], ["Ta", -5.72, -6.25, -11.95], ["Ta", -15.13, -2.13, -7.54], ["Ta", -5.78, -6.22, -5.5], ["Ta", -12.79, 1.91, -14.08], ["Ta", -11.6, -0.12, -16.19], ["Ta", -8.18, -2.17, -11.96], ["Ta", -4.57, -4.23, -9.82], ["Ta", -8.11, -2.02, -5.48], ["Ta", -3.36, 1.94, -14.05], ["Ta", -4.63, -4.15, -3.25], ["Ta", -10.43, 2.06, -5.36], ["Ta", -3.52, -2.2, -11.94], ["Ta", -12.71, 2.02, -7.53], ["Ta", -11.51, 0.0, -9.62], ["Ta", -3.49, -2.04, -5.45], ["Ta", -10.38, 5.98, -13.98], ["Ta", -11.57, 0.0, -3.2], ["Ta", -3.45, 2.11, -7.57], ["Ta", -10.49, -10.2, -7.68], ["Ta", -8.15, 6.05, -11.85], ["Ta", -12.76, -6.14, -14.07], ["Ta", -12.79, -6.17, -7.64], ["Ta", -11.64, -8.18, -9.81], ["Ta", -1.12, 1.92, -11.98], ["Ta", -9.19, 4.01, -9.75], ["Ta", -1.14, 2.04, -5.49], ["Ta", -9.28, 4.07, -3.32], ["Ta", -5.86, -6.23, -18.41], ["Ta", -3.61, -6.29, -14.11], ["Ta", -10.46, -6.25, -18.5]]}, "run_times": ["relaxations with the learned potential PET-MAD, and not DFT, 4 runs (166 to 189 atoms): 24 to 70 s each on 4 vCPUs (AMD EPYC, Intel Xeon).", "PBEsol relaxation, in VASP, 5 runs (166 to 189 atoms): 572 to 2,864 s each on 32 vCPUs (AMD EPYC, Intel Xeon).", "r²SCAN single point with optical matrix elements, in VASP, 6 runs (166 to 189 atoms): 1,125 to 1,302 s each on 32 vCPUs (AMD EPYC, Intel Xeon).", "PBEsol single point with optical matrix elements, in VASP, 6 runs (166 to 189 atoms): 645 to 1,079 s each on 32 vCPUs (AMD EPYC, Intel Xeon).", "LDA single point with optical matrix elements, in VASP, 6 runs (166 to 189 atoms): 463 to 1,796 s each on 32 vCPUs (AMD EPYC)."]}